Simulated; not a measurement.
{"formula": "GeO2", "space_group": "Pna2_1", "property": "effective masses", "method": {"name": "r²SCAN without spin–orbit coupling or phonons, as the bare bands' conductivity masses, averaged over each edge's carriers at 300 K", "program": "The DFT code and BoltzTraP2 26.3.1", "known_error": "We have no test on bands as narrow as its holes', whose masses depend strongly on the functional, and whose real carriers often hop as small polarons, while in our tests the electrons' masses of 12 semiconductors were 8% off HSE06's."}, "notes": ["A carrier's mass is the harmonic mean over directions.", "The distance to the next band is the least at one k-point, among the states within 0.1 eV of the edge.", "Coordinates of k are in the reciprocal axes of the conventional cell.", "The remaining notes are on the crystal's structure and ground state.", "The gap in r²SCAN is typically 20 to 30% too narrow, by our tests."], "structure": {"cell": {"a": 5.147, "b": 7.116, "c": 5.051}, "sites": [["Ge", "4a", 0.0668, 0.1247, 0], ["O", "4a", 0.0287, 0.08, 0.3379], ["O", "4a", 0.1111, 0.674, 0.4196]], "relaxed_in": "r²SCAN", "starting_structure": "a calculated one from the Alexandria database"}, "values": {"electron_mass_mₑ": 0.48, "electron_masses_by_direction_mₑ": {"along a": 0.47, "along c": 0.48, "along b": 0.5}, "electron_density_of_states_mass_mₑ": 0.48, "effective_density_of_conduction_states_at_300_K_per_cm3": 8.2e+18, "conduction_bottom_at": "Γ", "distance_to_the_next_conduction_band_eV": 2.65, "hole_mass_mₑ": 6.6, "hole_masses_by_direction_mₑ": {"along c": 4.9, "along b": 5.7, "along a": 14}, "hole_density_of_states_mass_mₑ": 12, "effective_density_of_valence_states_at_300_K_per_cm3": 1.1e+21, "valence_top_at": "zone-boundary point k = (0, 0.5, 0.5)", "distance_to_the_next_valence_band_eV": 0.0}, "ground_state": {"method": "r²SCAN", "program": "dft", "energy_above_hull_meV_per_atom": 73, "magnetic_order": "none"}, "notes_on_the_results": {"notes": ["Two bands meet at the valence top.", "The remaining notes are on the crystal's structure and ground state.", "The crystal lies 73 meV per atom above another structure of this formula, one from the Materials Project in space group P4_2/mnm."]}, "run_times": {"this_property": ["r²SCAN single point with band energies, 2 runs (12 atoms, 72 k-points): 13 s (bands at 1 k-point) and 24 s (bands at 60 k-points) on 4 vCPUs (AMD EPYC).", "r²SCAN single point with band energies, 4 runs (12 atoms, 72 k-points): from 11 s to 15 s (both of those: bands at 320 k-points) on 16 vCPUs (AMD EPYC), summing to 51 s.", "BoltzTraP2, band interpolation and Boltzmann transport (12 atoms, 9 bands, 552 irreducible k-points): 7 s on 4 vCPUs (Intel Xeon).", "Together these used 17 vCPU-minutes."]}}